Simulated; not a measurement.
{"formula": "Sr2SnS4", "space_group": "P2_1/m", "property": "spin–orbit splittings at the band edges", "method": {"name": "r²SCAN with spin–orbit coupling", "program": "dft", "known_error": "In our tests on 11 semiconductors with no atom heavier than tellurium, r²SCAN's split-off energies were typically 5% under the measured ones (in Carrier and Wei, arXiv:cond-mat/0403409), while its gaps are usually too narrow, and its spin splittings have had only one test against measurement (Sakano et al., arXiv:1205.3005)."}, "notes": ["The bands, and so the gap, were made self-consistent with spin–orbit coupling, with no atom moved.", "The crystal has an inversion, which with time reversal keeps every level twofold, so no band's spins are split.", "The remaining notes are on the crystal's structure and ground state.", "The gap in r²SCAN+rVV10 is typically 20 to 30% too narrow, by our tests."], "caution": "The crystal's structure or ground state is in some doubt; see the notes after the results.", "structure": {"cell": {"a": 6.954, "b": 6.863, "c": 8.199, "beta": 107.72}, "sites": [["Sr", "2e", 0.2196, 0.25, 0.057], ["Sr", "2e", 0.2487, 0.25, 0.56], ["Sn", "2e", 0.7584, 0.25, 0.1932], ["S", "2e", 0.5654, 0.25, 0.3858], ["S", "2e", 0.5648, 0.25, 0.9003], ["S", "4f", 0.0013, 0.0097, 0.7444]], "relaxed_in": "r²SCAN+rVV10", "starting_structure": "a calculated one from the Alexandria database"}, "values": {"r²SCAN_gap_without_the_coupling_eV": 2.59, "r²SCAN_gap_with_the_coupling_eV": 2.59, "valence_top_at": "Γ", "conduction_bottom_at": "Γ", "valence_spin_splitting_meV": 0, "valence_spin_splitting_coefficient_α_eV_Å": 0, "conduction_spin_splitting_meV": 0, "conduction_spin_splitting_coefficient_α_eV_Å": 0}, "ground_state": {"method": "r²SCAN+rVV10", "program": "dft", "energy_above_hull_meV_per_atom": 54, "magnetic_order": "none"}, "notes_on_the_results": {"notes": ["Without the coupling, neither edge is a threefold level that lies clear of the other bands, so no split-off energy is given.", "The remaining notes are on the crystal's structure and ground state.", "Another structure of this formula, a measured one (COD 1536641) in space group Ama2, lies 34 meV per atom below the crystal."]}, "run_times": {"this_property": ["r²SCAN single point (14 atoms, 24 k-points): 14 s on 4 vCPUs (Intel Xeon).", "r²SCAN single point (14 atoms, 120 k-points): 20 s on 16 vCPUs (Intel Xeon).", "r²SCAN single point with band energies (14 atoms, 24 k-points, bands at 84 k-points): 16 s on 16 vCPUs (Intel Xeon).", "r²SCAN single point with band energies (14 atoms, 24 k-points, bands at 26 k-points): 24 s on 4 vCPUs (Intel Xeon).", "r²SCAN+SOC single point with band energies (14 atoms, 24 k-points, with a search for the band edges over many further k-points): 17 s on 16 vCPUs (Intel Xeon).", "Together these used 17 vCPU-minutes."]}}